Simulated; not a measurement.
{"formula": "GaCr3S6", "space_group": "P3m1", "property": "band gap", "method": {"name": "HSE06, without phonons or spin–orbit coupling", "program": "dft", "known_error": "In our tests on 44 magnetic insulators of 3d metals, HSE06 missed the measured gap, mostly an edge of absorption, by 0.7 eV on average, and was usually too wide."}, "notes": ["Whether the gap is direct is left open, since the calculated cell is nearly 3 copies of a smaller one, whose bands it folds together.", "HSE06 can open a false gap in a magnetic chalcogenide, pnictide or intermetallic compound of V, Cr, Fe, Co or Ni that is really a metal, or make a real gap far too wide: in one of our tests three times the measured one.", "The remaining notes are on the crystal's structure and ground state.", "r²SCAN can give a metal moments that are too large, or that the real one lacks, and can choose the wrong order."], "caution": "The crystal's structure or ground state is in some doubt; see the notes after the results.", "structure": {"cell": {"a": 7.043, "c": 17.171}, "sites": [["Ga", "1a", 0, 0, 0], ["Ga", "1a", 0, 0, 0.2554], ["Ga", "1b", "1/3", "2/3", 0.3374], ["Ga", "1c", "2/3", "1/3", 0.6774], ["Cr", "1a", 0, 0, 0.625], ["Cr", "1b", "1/3", "2/3", 0.9469], ["Cr", "1c", "2/3", "1/3", 0.2987], ["Cr", "3d", 0.1765, 0.8235, 0.7993], ["Cr", "3d", 0.5021, 0.4979, 0.1258], ["Cr", "3d", 0.8375, 0.1625, 0.4677], ["S", "1a", 0, 0, 0.3873], ["S", "1a", 0, 0, 0.8702], ["S", "1b", "1/3", "2/3", 0.2029], ["S", "1b", "1/3", "2/3", 0.7217], ["S", "1c", "2/3", "1/3", 0.0543], ["S", "1c", "2/3", "1/3", 0.5393], ["S", "3d", 0.1554, 0.8446, 0.5426], ["S", "3d", 0.1792, 0.8208, 0.0463], ["S", "3d", 0.4939, 0.5061, 0.8765], ["S", "3d", 0.5102, 0.4898, 0.3822], ["S", "3d", 0.8217, 0.1783, 0.2096], ["S", "3d", 0.8456, 0.1544, 0.7164]], "relaxed_in": "r²SCAN", "starting_structure": "a calculated one from the Materials Project"}, "values": {"band_gap_eV": 0.5, "gap_type": null, "least_direct_gap_eV": null}, "ground_state": {"method": "r²SCAN", "program": "dft", "energy_above_hull_meV_per_atom": 5, "band_gap_eV": 0.0, "magnetic_order": "ferrimagnetic", "kind_of_order_is_decided_in_this_method": false}, "notes_on_the_results": {"notes": ["The structure was relaxed as a metal's, since r²SCAN leaves it no gap.", "The remaining notes are on the crystal's structure and ground state.", "The magnetic order is undecided, since the lowest states are too close to rank with confidence.", "The ground state's bands, in r²SCAN, touch or overlap only slightly, and that functional can close a real gap."]}, "run_times": {"this_property": ["HSE06 single point with band energies, 3 runs (40 atoms, 9 k-points, spin-polarised): from 1.7 min (bands at 3 k-points) to 2.0 min (bands at 4 k-points) on 32 vCPUs (AMD EPYC), summing to 5.7 min.", "PBEsol+U single point, 2 runs (40 atoms, 4 k-points, spin-polarised): 31 to 35 s each on 4 vCPUs (AMD EPYC).", "PBEsol+U search for the lowest filling of the orbitals (40 atoms, 4 k-points, spin-polarised, light settings): 11 min on 4 vCPUs (AMD EPYC).", "PBEsol+U single point, 4 runs (40 atoms, 4 k-points, spin-polarised): 42 to 64 s each on 4 vCPUs (AMD EPYC), summing to 3.5 min.", "Together these used 4.1 vCPU-hours."]}}